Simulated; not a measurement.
{"formula": "Ca4NiO6", "space_group": "R-3c", "property": "infrared spectrum", "method": {"name": "r²SCAN+U (U = 2.4 eV on Ni), from the harmonic vibrations at Γ and the Born charges", "program": "dft", "known_error": "In our tests of r²SCAN on 200 measured infrared and Raman lines of 41 crystals, half of the frequencies were within 1.6% and nine in ten within 7%, soft ones worst, but no intensity was compared with a measurement."}, "notes": ["By symmetry, the optical modes are 4A1g + 10Eg, seen in Raman spectra alone; 6A2u + 11Eu, seen in infrared spectra alone; and 5A1u + 6A2g, seen in neither.", "The lines are at their harmonic, transverse frequencies. Stability away from Γ wasn't calculated. Only some are described one by one, mostly the strongest. Intensities are areas, averaged over directions and for a mole of the formula as it's written. A relative one has the largest as 100, and is null where symmetry forbids the line. Brackets give the direction of the field that is absorbed. Only the main shares of the kinetic energy are given. A line with no motion named may still stretch bonds.", "The remaining notes are on the crystal's structure and ground state.", "In a compound of low-spin Fe, Co or Ni without moments, the gap in r²SCAN+U can be too wide as well as too narrow."], "structure": {"cell": {"a": 9.093, "c": 11.076}, "sites": [["Ca", "6a", 0, 0, 0.25], ["Ca", "18e", 0.3714, 0, 0.25], ["Ni", "6b", 0, 0, 0], ["O", "36f", 0.0296, 0.1847, 0.4005]], "relaxed_in": "r²SCAN+U (U = 2.4 eV on Ni)", "starting_structure": "a guess, made by putting other elements into another crystal's structure, and relaxing or resizing it with learned potentials"}, "values": {"infrared_active_lines": 17, "strongest_line_cm-1": 497, "its_intensity_km_per_mol": 1535, "total_intensity_km_per_mol": 7189, "highest_polar_longitudinal_frequency_cm-1": 617, "lines": [{"frequency_cm-1": 121, "symmetry": "Eg", "relative_intensity": null, "raman_active": true, "kinetic_energy": "Ca 73%, O 27%"}, {"frequency_cm-1": 162, "symmetry": "Eu (⊥ c)", "relative_intensity": 30, "raman_active": false, "kinetic_energy": "Ca 86%"}, {"frequency_cm-1": 207, "symmetry": "Eu (⊥ c)", "relative_intensity": 36, "raman_active": false, "kinetic_energy": "Ca 36%, O 35%, Ni 29%", "motion": "shifts NiO₆ groups"}, {"frequency_cm-1": 262, "symmetry": "Eu (⊥ c)", "relative_intensity": 40, "raman_active": false, "kinetic_energy": "Ca 91%"}, {"frequency_cm-1": 276, "symmetry": "Eu (⊥ c)", "relative_intensity": 51, "raman_active": false, "kinetic_energy": "Ca 80%, O 17%"}, {"frequency_cm-1": 334, "symmetry": "A2u (∥ c)", "relative_intensity": 77, "raman_active": false, "kinetic_energy": "Ca 53%, O 45%"}, {"frequency_cm-1": 483, "symmetry": "A2u (∥ c)", "relative_intensity": 53, "raman_active": false, "kinetic_energy": "Ni 59%, O 33%", "motion": "stretches Ni–O antisymmetrically"}, {"frequency_cm-1": 497, "symmetry": "Eu (⊥ c)", "relative_intensity": 100, "raman_active": false, "kinetic_energy": "O 53%, Ni 43%"}, {"frequency_cm-1": 546, "symmetry": "Eu (⊥ c)", "relative_intensity": 22, "raman_active": false, "kinetic_energy": "O 70%, Ni 28%", "motion": "stretches Ni–O antisymmetrically"}, {"frequency_cm-1": 579, "symmetry": "A1g", "relative_intensity": null, "raman_active": true, "kinetic_energy": "O 100%", "motion": "stretches Ni–O symmetrically"}], "all_absorbing_lines_cm-1": [162, 196, 200, 205, 207, 262, 276, 305, 334, 391, 394, 409, 450, 471, 483, 497, 546], "their_relative_intensities": [30, 15, 3, 13, 36, 40, 51, 1, 77, 0, 1, 0, 4, 22, 53, 100, 22]}, "ground_state": {"method": "r²SCAN+U", "program": "dft", "energy_above_hull_meV_per_atom": 4, "magnetic_order": "none"}, "notes_on_the_results": {"notes": ["The Born charges, as means over directions and each element's atoms, are 2.51 for Ca, 2.02 for Ni and −2.01 for O."]}, "run_times": {"this_property": ["r²SCAN+U DFPT Γ-point phonons, permittivity and Born charges with their ground state (22 atoms, 54 k-points, 288-point k-mesh for the field's response in a reduced basis): 4.8 min on 16 vCPUs (AMD EPYC)."]}}